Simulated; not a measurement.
{"formula": "PdGeSe3", "space_group": "C2/m", "property": "spin–orbit splittings at the band edges", "method": {"name": "r²SCAN with spin–orbit coupling", "program": "dft", "known_error": "In our tests on 11 semiconductors with no atom heavier than tellurium, r²SCAN's split-off energies were typically 5% under the measured ones (in Carrier and Wei, arXiv:cond-mat/0403409), while its gaps are usually too narrow, and its spin splittings have had only one test against measurement (Sakano et al., arXiv:1205.3005)."}, "notes": ["The bands, and so the gap, were made self-consistent with spin–orbit coupling, with no atom moved.", "The crystal has an inversion, which with time reversal keeps every level twofold, so no band's spins are split.", "Coordinates of k are in the reciprocal axes of the conventional cell."], "caution": "The crystal's structure or ground state is in some doubt; see the notes after the results.", "values": {"r²SCAN_gap_without_the_coupling_eV": 0.99, "r²SCAN_gap_with_the_coupling_eV": 0.98, "valence_top_at": "zone-boundary point k = (0, 0, 0.5)", "conduction_bottom_at": "near k = (0.02, 0.23, −0.5)", "valence_spin_splitting_meV": 0, "valence_spin_splitting_coefficient_α_eV_Å": 0, "conduction_spin_splitting_meV": 0, "conduction_spin_splitting_coefficient_α_eV_Å": 0}, "structure": {"cell": {"a": 14.754, "b": 3.635, "c": 9.47, "beta": 105.66}, "sites": [["Pd", "4i", 0.1146, 0, 0.4709], ["Ge", "4i", 0.4139, 0, 0.1922], ["Se", "4i", 0.1306, 0, 0.9727], ["Se", "4i", 0.3179, 0, 0.3577], ["Se", "4i", 0.42, 0, 0.7094]], "relaxed_in": "r²SCAN+rVV10", "starting_structure": "a calculated one from the Open Quantum Materials Database"}, "ground_state": {"method": "r²SCAN+rVV10", "program": "dft", "energy_above_hull_meV_per_atom": 0, "magnetic_order": "none"}, "notes_on_the_results": {"notes": ["Without the coupling, neither edge is a threefold level that lies clear of the other bands, so no split-off energy is given.", "The remaining notes are on the crystal's structure and ground state.", "The crystal's relaxation moved far from the starting structure.", "At its size, the gap in r²SCAN+rVV10 is typically 20 to 40% too narrow, by our tests, and can be under half the real one."]}, "run_times": {"this_property": ["r²SCAN single point, 2 runs (10 atoms): 13 s (60 k-points) and 26 s (180 k-points) on 4 vCPUs (AMD EPYC).", "r²SCAN single point with band energies (10 atoms, 60 k-points, bands at 89 k-points): 11 s on 16 vCPUs (AMD EPYC).", "r²SCAN single point with band energies, 2 runs (10 atoms, 60 k-points): 15 s (bands at 15 k-points) and 22 s (bands at 46 k-points) on 4 vCPUs (AMD EPYC).", "r²SCAN+SOC single point with band energies (10 atoms, 60 k-points, with a search for the band edges over many further k-points): 19 s on 16 vCPUs (AMD EPYC).", "Together these used 13 vCPU-minutes."]}}